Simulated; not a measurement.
{"material": "amorphous Ti₀.₈Hf₀.₂O₁.₂₂N₀.₅₂ on GaN", "family": "amorphous insulators on GaN and silicon carbide", "design": {"channel": "GaN", "host": "Ti", "guest": "Hf", "share": 0.2, "nitrogen": 0.3}, "what": "one cell of amorphous Ti₀.₈Hf₀.₂O₁.₂₂N₀.₅₂", "formula": "Hf8Ti31N20O48", "method": "Quenched from the melt with the learned potential PET-MAD, which also gave the vibrations, and relaxed with its cell in r²SCAN (our DFT code). The gap with vibrations is from one snapshot, so its difference from the gap at rest is noisy. A gap is at Γ. It passes over one filled level for every 20 anions, and up to as many empty ones that are spread over fewer than ten atoms. Our DFT code is version 0.2.0, and VASP is version 6.6.1, in our patched build r10. PET-MAD gives forces in two ways, as the gradient of its energy and by a quicker direct prediction, which needn't agree with it. This cell was quenched with the gradient, and the glasses in the method's own check against measurements with the direct forces. The optical permittivity is from r²SCAN in VASP.", "check_against_measurements": {"summary": "Barriers for holes were compared with 18 photoemission values from three groups, mostly of simple oxides on GaN. A change of insulator within one group's values was 0.63 eV off, against 1.03 eV for predicting no change, but among the metal oxides alone it was hardly better than predicting no change. Barriers for electrons failed the same check (1.6 eV off, no better than no change), and oxynitrides, the interface's own dipole and the other properties are unchecked.", "properties": {"barrier for holes": {"bar": "missed, with an error in a change of 0.63 eV, where 0.5 was allowed and predicting no change gives 1.03", "least_change_taken_as_resolved": "0.65 eV"}}, "failed": {"barrier for electrons": "an error in a change of 1.63 eV, against a bar of 0.50 and 1.60 for predicting no change"}}, "known_limit": "Against 12 measured cases on GaN and SiC, ten of this method's conduction edges were within about 0.8 eV, as often high as low. MgO's was about 3 eV too low, and that of an oxide of Al and Ti 1.5 eV too high. So a change in the barrier for electrons between insulators was no better than predicting none.", "caveats": ["By our own rule, a cell is partly crystallised if its cations' strongest Bragg peak is over half a perfect crystal's. Glassy ones have 0.15 to 0.4 of it, and some lie between.", "The hybrid's gaps of these glasses can miss those of real films by about 2 eV either way. Silica's is 9.9 eV against a measured 8.9 (Afanas'ev and Stesmans, 2000), and MgO's barriers on GaN are 2.3 eV for holes and 0.1 for electrons, against a measured 1.2 and 2.8 (Supardan and colleagues, 2019)."], "quench_ps": 14.4, "partly_crystallised": false, "density_g_cm3": 4.894, "optical_permittivity_zz": 6.067, "gap_ev": {"r2scan": 2.281, "hse06": 3.202, "dielectric_dependent_pbe0": 3.272, "dielectric_dependent_pbe0_with_vibrations": 3.103}, "cations": {"Hf": {"anions_around": 6.25, "median_bond_angstrom": 2.126}, "Ti": {"anions_around": 5.323, "median_bond_angstrom": 1.939}}, "largest_force_left_ev_angstrom": 0.015, "structure_from_learned_potential": {"lattice_angstrom": [[11.02, 0.0, 0.0], [0.0, 11.02, 0.0], [0.0, 0.0, 11.02]], "sites_fractional": [["Hf", 0.729, 0.9434, 0.1912], ["O", 0.9142, 0.8921, 0.8776], ["O", 0.8973, 0.185, 0.2823], ["Ti", 0.7795, 0.8968, 0.497], ["Ti", 0.3912, 0.8456, 0.2616], ["O", 0.2094, 0.0026, 0.8593], ["N", 0.2685, 0.7646, 0.1796], ["Ti", 0.9835, 0.9892, 0.0614], ["O", 0.3336, 0.647, 0.534], ["O", 0.9762, 0.2359, 0.4982], ["O", 0.8845, 0.4084, 0.7872], ["O", 0.0512, 0.1201, 0.6949], ["O", 0.104, 0.651, 0.5706], ["N", 0.0702, 0.7164, 0.3242], ["Ti", 0.1142, 0.7135, 0.1497], ["Hf", 0.5987, 0.6722, 0.3096], ["Ti", 0.368, 0.0418, 0.8723], ["O", 0.4188, 0.4192, 0.0718], ["Hf", 0.0828, 0.8546, 0.4884], ["Ti", 0.7917, 0.23, 0.1348], ["O", 0.0825, 0.0616, 0.1638], ["Hf", 0.3722, 0.6178, 0.1088], ["Ti", 0.3869, 0.502, 0.4338], ["Ti", 0.7692, 0.9029, 0.772], ["O", 0.1579, 0.2186, 0.3507], ["O", 0.4716, 0.7895, 0.4012], ["O", 0.2676, 0.5575, 0.8072], ["Ti", 0.7974, 0.5326, 0.1576], ["N", 0.1021, 0.4194, 0.6603], ["O", 0.3958, 0.3272, 0.8262], ["N", 0.5332, 0.6317, 0.7049], ["N", 0.2128, 0.4601, 0.4442], ["Ti", 0.4532, 0.5463, 0.8244], ["Ti", 0.0645, 0.9762, 0.7817], ["O", 0.9114, 0.9026, 0.2198], ["Ti", 0.1348, 0.3216, 0.5197], ["O", 0.5615, 0.5833, 0.4723], ["N", 0.642, 0.0135, 0.7735], ["N", 0.1879, 0.9805, 0.392], ["Ti", 0.9699, 0.2527, 0.8688], ["Hf", 0.88, 0.7193, 0.9617], ["O", 0.8409, 0.1915, 0.7328], ["Hf", 0.5687, 0.8037, 0.9851], ["Ti", 0.8831, 0.3344, 0.3777], ["Ti", 0.4729, 0.7253, 0.5693], ["Ti", 0.5117, 0.1195, 0.148], ["O", 0.5859, 0.9812, 0.0772], ["Ti", 0.9133, 0.1084, 0.5968], ["N", 0.5759, 0.2782, 0.6202], ["N", 0.508, 0.7619, 0.1667], ["Ti", 0.6765, 0.1758, 0.732], ["Ti", 0.0821, 0.5737, 0.4256], ["Ti", 0.0511, 0.0913, 0.3269], ["O", 0.0222, 0.6128, 0.8983], ["Ti", 0.5382, 0.9832, 0.63], ["O", 0.7429, 0.7972, 0.0771], ["N", 0.8551, 0.2884, 0.989], ["O", 0.047, 0.8276, 0.0431], ["O", 0.4269, 0.1019, 0.7237], ["O", 0.6493, 0.0989, 0.2709], ["N", 0.7117, 0.7572, 0.8498], ["N", 0.727, 0.3332, 0.4301], ["N", 0.7207, 0.0677, 0.5407], ["N", 0.6725, 0.8225, 0.6143], ["N", 0.9551, 0.4705, 0.4648], ["O", 0.0956, 0.3508, 0.917], ["N", 0.4579, 0.6548, 0.9487], ["O", 0.4389, 0.9065, 0.9066], ["O", 0.1894, 0.5685, 0.0704], ["Ti", 0.507, 0.313, 0.9613], ["N", 0.7154, 0.8404, 0.3488], ["O", 0.5855, 0.4544, 0.8869], ["Ti", 0.8897, 0.7525, 0.3016], ["O", 0.4257, 0.868, 0.6403], ["O", 0.8263, 0.0675, 0.0862], ["O", 0.8899, 0.9468, 0.6593], ["O", 0.6459, 0.2477, 0.8741], ["O", 0.9593, 0.0019, 0.4549], ["O", 0.4221, 0.2285, 0.2567], ["O", 0.4705, 0.0727, 0.486], ["O", 0.7804, 0.6217, 0.3117], ["O", 0.7437, 0.5018, 0.6251], ["O", 0.6278, 0.5141, 0.1972], ["O", 0.9288, 0.6549, 0.1433], ["O", 0.427, 0.153, 0.9966], ["Ti", 0.5015, 0.3882, 0.2208], ["Ti", 0.9248, 0.5081, 0.6489], ["O", 0.0054, 0.0987, 0.9282], ["N", 0.4143, 0.5453, 0.2767], ["O", 0.3991, 0.0115, 0.2413], ["N", 0.6129, 0.2749, 0.1139], ["Ti", 0.2238, 0.5353, 0.6392], ["O", 0.3784, 0.4415, 0.6225], ["Ti", 0.1398, 0.5101, 0.9153], ["Ti", 0.4069, 0.2779, 0.6673], ["Ti", 0.7016, 0.6703, 0.6992], ["Hf", 0.3139, 0.1173, 0.3849], ["N", 0.7888, 0.5464, 0.9887], ["O", 0.9082, 0.7805, 0.4732], ["O", 0.1224, 0.8823, 0.6613], ["O", 0.8842, 0.6532, 0.7045], ["Hf", 0.6187, 0.1739, 0.4367], ["O", 0.4941, 0.368, 0.4097], ["O", 0.8565, 0.3884, 0.2104], ["Ti", 0.6289, 0.4245, 0.5324], ["Ti", 0.7592, 0.4086, 0.9015], ["O", 0.2808, 0.2287, 0.5497]]}, "structure_after_r2scan": {"lattice_angstrom": [[10.928, 0.006, 0.053], [0.006, 10.997, -0.085], [0.053, -0.085, 11.181]], "sites_fractional": [["Hf", 0.7318, 0.9523, 0.1962], ["O", 0.9157, 0.8962, 0.8707], ["O", 0.9008, 0.1852, 0.2825], ["Ti", 0.7799, 0.8907, 0.499], ["Ti", 0.3656, 0.8554, 0.2906], ["O", 0.1972, 0.9862, 0.8776], ["N", 0.2677, 0.7725, 0.1764], ["Ti", 0.9878, 0.9965, 0.048], ["O", 0.3325, 0.6421, 0.5353], ["O", 0.9702, 0.2477, 0.5025], ["O", 0.8757, 0.4098, 0.7896], ["O", 0.0621, 0.1143, 0.6917], ["O", 0.1069, 0.6517, 0.5624], ["N", 0.0739, 0.7079, 0.3189], ["Ti", 0.1162, 0.7147, 0.1438], ["Hf", 0.5977, 0.6799, 0.3118], ["Ti", 0.3531, 0.0389, 0.8876], ["O", 0.4218, 0.4245, 0.0708], ["Hf", 0.1049, 0.8453, 0.4911], ["Ti", 0.788, 0.2361, 0.1295], ["O", 0.0932, 0.0604, 0.1517], ["Hf", 0.3782, 0.6258, 0.1121], ["Ti", 0.3807, 0.5002, 0.4321], ["Ti", 0.7685, 0.9038, 0.7659], ["O", 0.1542, 0.1868, 0.357], ["O", 0.4739, 0.7882, 0.4077], ["O", 0.2625, 0.5569, 0.8021], ["Ti", 0.7983, 0.5349, 0.162], ["N", 0.0965, 0.4166, 0.6541], ["O", 0.3923, 0.3314, 0.8265], ["N", 0.5297, 0.6276, 0.7032], ["N", 0.207, 0.4498, 0.4406], ["Ti", 0.449, 0.552, 0.8282], ["Ti", 0.0632, 0.9721, 0.7755], ["O", 0.9206, 0.9223, 0.2371], ["Ti", 0.1369, 0.3118, 0.519], ["O", 0.5593, 0.5802, 0.4714], ["N", 0.6399, 0.0182, 0.7542], ["N", 0.2472, 0.933, 0.3988], ["Ti", 0.9667, 0.2585, 0.8643], ["Hf", 0.8807, 0.7251, 0.9644], ["O", 0.8501, 0.188, 0.73], ["Hf", 0.5706, 0.8079, 0.9945], ["Ti", 0.8794, 0.3414, 0.3823], ["Ti", 0.4738, 0.72, 0.5703], ["Ti", 0.5097, 0.1245, 0.1464], ["O", 0.588, 0.9833, 0.0807], ["Ti", 0.9238, 0.1053, 0.5878], ["N", 0.5712, 0.2688, 0.6194], ["N", 0.5145, 0.7522, 0.1667], ["Ti", 0.6837, 0.1809, 0.7302], ["Ti", 0.0793, 0.5704, 0.4216], ["Ti", 0.0286, 0.0844, 0.3048], ["O", 0.02, 0.615, 0.8978], ["Ti", 0.5, 0.9953, 0.6472], ["O", 0.7532, 0.8102, 0.0786], ["N", 0.8503, 0.2919, 0.9871], ["O", 0.0374, 0.8296, 0.043], ["O", 0.3961, 0.1002, 0.7343], ["O", 0.6517, 0.1099, 0.2683], ["N", 0.7144, 0.7607, 0.8499], ["N", 0.7218, 0.3341, 0.4329], ["N", 0.7552, 0.0733, 0.5211], ["N", 0.6829, 0.808, 0.6133], ["N", 0.9398, 0.4825, 0.4598], ["O", 0.0942, 0.3562, 0.9121], ["N", 0.4526, 0.6632, 0.9469], ["O", 0.4437, 0.9132, 0.9073], ["O", 0.1913, 0.5725, 0.068], ["Ti", 0.501, 0.316, 0.9609], ["N", 0.7168, 0.8461, 0.3487], ["O", 0.5812, 0.4576, 0.8888], ["Ti", 0.8963, 0.7592, 0.2987], ["O", 0.4177, 0.8602, 0.6477], ["O", 0.8317, 0.071, 0.0866], ["O", 0.8933, 0.9427, 0.6525], ["O", 0.6433, 0.251, 0.869], ["O", 0.0093, 0.008, 0.4577], ["O", 0.4183, 0.2279, 0.2543], ["O", 0.4766, 0.0675, 0.4933], ["O", 0.782, 0.6323, 0.3066], ["O", 0.7348, 0.4958, 0.6287], ["O", 0.6295, 0.5059, 0.2116], ["O", 0.9319, 0.6565, 0.1433], ["O", 0.4195, 0.1555, 0.0006], ["Ti", 0.4976, 0.3927, 0.2246], ["Ti", 0.9151, 0.5003, 0.6451], ["O", 0.0027, 0.1071, 0.9228], ["N", 0.4037, 0.5404, 0.2769], ["O", 0.4111, 0.0081, 0.2457], ["N", 0.6116, 0.2738, 0.1065], ["Ti", 0.2182, 0.5331, 0.6381], ["O", 0.3714, 0.435, 0.6192], ["Ti", 0.1403, 0.5146, 0.9172], ["Ti", 0.4011, 0.2786, 0.6699], ["Ti", 0.701, 0.6663, 0.7044], ["Hf", 0.3191, 0.1078, 0.3848], ["N", 0.7835, 0.5518, 0.997], ["O", 0.9199, 0.7928, 0.464], ["O", 0.1323, 0.8767, 0.6628], ["O", 0.8862, 0.6468, 0.6975], ["Hf", 0.6289, 0.1664, 0.4401], ["O", 0.4891, 0.3686, 0.4074], ["O", 0.8547, 0.387, 0.2136], ["Ti", 0.6189, 0.423, 0.5331], ["Ti", 0.754, 0.4147, 0.9059], ["O", 0.282, 0.2206, 0.5477]]}, "run_times": ["r²SCAN and HSE06 on the channel's crystal in our DFT code (4 atoms): 11 s on 16 vCPUs (Intel Xeon).", "melt and quench of the insulator on the channel with PET-MAD, 10 runs (288 atoms): 528 to 2,884 s each on 16 vCPUs (AMD EPYC, Intel Xeon).", "r²SCAN relaxation of the stack in our DFT code, 10 runs (378 atoms): 586 to 856 s each on 16 vCPUs (Intel Xeon).", "melt, quench and vibrations of the glass with PET-MAD, on its energy's gradient, 6 runs (107 atoms): 3,685 to 4,934 s each on 4 vCPUs (AMD EPYC).", "r²SCAN relaxation of the glass in our DFT code, 5 runs (107 atoms): 174 to 924 s each on 16 vCPUs (AMD EPYC, Intel Xeon).", "levels of the glass in our DFT code, once with HSE06 and twice with dielectric-dependent PBE0, 5 runs (107 atoms): 332 to 350 s each on 16 vCPUs (AMD EPYC).", "r²SCAN relaxation of the glass in our DFT code, with no result: 297 s on 16 vCPUs (AMD EPYC)."]}